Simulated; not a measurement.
{"formula": "Sr6Sn2NF", "space_group": "Fm-3m", "property": "orbital make-up of the electronic states", "method": {"name": "r²SCAN+rVV10, with Löwdin's projections of the states", "program": "our DFT code", "known_error": "In our tests on 61 crystals, our DFT code and VASP agreed within 0.05 eV on a centre and 1 point on a share nine times in ten, but another choice of orbitals often changes a share by 10 to 60% of itself, and typically moves a centre by 0.1 eV, or by 0.3 for an early metal's d and 0.7 for a metal's p."}, "notes": ["Our DFT code projects the states on free atoms' orbitals, made orthogonal by Löwdin's method, and our own script averages over energy, so counts and shares are approximate.", "A shell's centre is the mean energy of the middle 80% of its filled states, over all its element's atoms, and its marks are the means around their 10% and 90% points. Its count includes its share of the bonds, so a formally empty shell has one too.", "What a shell has below the lowest energy that is counted, as in the 2s bands of N, O and F, is left out, so its count can be short.", "Energies are from the valence-band top, and states are counted down to −12 eV, or −17 for Sn 5s. A shell may have gaps between its marks, so its centre is a mean and needn't be a level. Weight in a distant band can pull a mark far out, and the centre too.", "The shares of the highest filled and the lowest empty state are means over any states that are degenerate with them. Those within 0.3 eV can differ, since a flatter band nearby can outweigh that state.", "The rest of the states lies in shells that aren't named, such as most elements' outer s, or in no orbital, as between the atoms. Most metals' empty p shells aren't projected on, so their neighbours' counts and shares take in part of that weight.", "The empty d shell of Sr is projected on for the shares, and not for the counts.", "The d shell of Sr is wide enough to take in part of the neighbours' states, so its weight in the filled states can be too high.", "These states are calculated without spin–orbit coupling, which would split Sn 5p, and could mix or swap the make-up of the band edges.", "The remaining notes are on the crystal's structure and ground state.", "The ground state's two gaps alone don't show whether spin–orbit coupling has inverted the bands.", "With spin–orbit coupling a gap in r²SCAN+rVV10 is usually too narrow, unless the bands are inverted, so it needn't be nearer the real one than the gap without."], "caution": "The crystal's structure or ground state is in some doubt; see the notes after the results.", "structure": {"cell": {"a": 10.383}, "sites": [["Sr", "24e", 0.2422, 0, 0], ["Sn", "8c", 0.25, 0.25, 0.25], ["N", "4a", 0, 0, 0], ["F", "4b", 0.5, 0.5, 0.5]], "relaxed_in": "r²SCAN+rVV10", "starting_structure": "a calculated one from the Materials Project"}, "values": {"filled_shells": {"Sn 5s": {"electrons_per_atom": 1.7, "centre_eV": -6.72, "lower_mark_eV": -7.0, "upper_mark_eV": -6.1}, "Sn 5p": {"electrons_per_atom": 4.4, "centre_eV": -1.33, "lower_mark_eV": -2.3, "upper_mark_eV": -0.8}, "N 2p": {"electrons_per_atom": 4.9, "centre_eV": -2.51, "lower_mark_eV": -2.8, "upper_mark_eV": -1.8}, "F 2p": {"electrons_per_atom": 5.8, "centre_eV": -8.14, "lower_mark_eV": -8.2, "upper_mark_eV": -8.1}}, "shares_within_0.3_eV_of_the_valence_band_top_percent": {"Sn 5p": 72, "Sr 4d": 22, "Sn 5s": 1, "the rest": 5}, "shares_within_0.3_eV_of_the_conduction_band_bottom_percent": {"Sr 4d": 82, "Sn 5p": 9, "the rest": 8}, "shares_of_the_highest_filled_state_percent": {"Sn 5p": 91, "Sr 4d": 3, "F 2p": 1, "the rest": 5}, "shares_of_the_lowest_empty_state_percent": {"Sr 4d": 91, "the rest": 9}}, "ground_state": {"method": "r²SCAN+rVV10", "program": "our DFT code", "energy_above_hull_meV_per_atom": 0, "magnetic_order": "none"}, "notes_on_the_results": {"notes": ["The remaining notes are on the crystal's structure and ground state.", "In r²SCAN+rVV10, a gap as narrow as this crystal's is often half the real one, or less."]}, "run_times": {"this_property": ["Our DFT code, r²SCAN+rVV10 single point with density of states, 2 runs (10 atoms, 5×5×5 k-mesh, 10×10×10 k-mesh for the density of states): 14 to 18 s each on 16 vCPUs (AMD EPYC).", "Of these, the runs added for the analysis of the shells (methods run: r²SCAN+rVV10) used 3.7 vCPU-minutes.", "Of these, the runs added for the analysis of the band edges (methods run: r²SCAN+rVV10) used 4.8 vCPU-minutes.", "A calculation may also rest on runs that weren't added for it."]}}